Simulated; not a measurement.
{"formula": "K2CeSbSe4", "space_group": "P2/m", "property": "effective masses", "method": {"name": "r²SCAN+rVV10 without spin–orbit coupling or phonons, as the bare bands' conductivity masses, averaged over each edge's carriers at 300 K", "program": "The DFT code and BoltzTraP2 26.3.1", "known_error": "We have no test on magnets or on bands as narrow as its holes', whose masses depend strongly on the functional, and whose real carriers often hop as small polarons."}, "notes": ["A carrier's mass is the harmonic mean over directions.", "The distance to the next band is the least at one k-point, among the states within 0.1 eV of the edge.", "Spin–orbit coupling on its heavy atoms can change the masses markedly.", "The moments are held in their order, which a real crystal may have lost at 300 K. Another order, even of nearly the same energy, can halve or double a heavy mass.", "Values are capped at 50 mₑ. A heavier mass is only rough, and the interpolation's noise can make it far too light.", "The remaining notes are on the crystal's structure and ground state.", "r²SCAN leaves the 4f electron of trivalent Ce at the Fermi level, which can make an insulator a metal. A partly filled 4f shell has several states in r²SCAN, and a calculation can end in one that is up to 0.1 eV per atom above the lowest.", "Beside the open 4f shell of trivalent Ce, Eu or Yb, the gap in r²SCAN+rVV10 usually opens at the 4f levels, and was 4 to 8 times too narrow in our tests on five oxides.", "With spin–orbit coupling a gap in r²SCAN+rVV10 is usually too narrow, so it needn't be nearer the real one than the gap without.", "r²SCAN+rVV10 can choose the wrong magnetic order, or give one to a crystal that really has none."], "caution": "Some of these results are doubtful; see the notes after them.", "values": {"electron_mass_mₑ": 0.37, "electron_masses_by_direction_mₑ": {"along b": 0.18, "at 4° from the normal to the bc plane": 0.62, "at 4° from c": 1.0}, "electron_density_of_states_mass_mₑ": 0.61, "effective_density_of_conduction_states_at_300_K_per_cm3": 1.2e+19, "distance_to_the_next_conduction_band_of_its_spin_eV": 0.5, "hole_mass_mₑ": "over 50", "hole_masses_by_direction_mₑ": {"along b": "over 50", "at 3° from a": "over 50", "at 3° from the normal to the ab plane": "over 50"}, "hole_density_of_states_mass_mₑ": 26, "effective_density_of_valence_states_at_300_K_per_cm3": 3.3e+21, "distance_to_the_next_valence_band_of_its_spin_eV": 1.12}, "structure": {"cell": {"a": 7.435, "b": 4.278, "c": 7.938, "beta": 108.02}, "sites": [["K", "1a", 0, 0, 0], ["K", "1e", 0.5, 0.5, 0], ["Ce", "1f", 0, 0.5, 0.5], ["Sb", "1g", 0.5, 0, 0.5], ["Se", "2m", 0.2448, 0, 0.7129], ["Se", "2n", 0.2694, 0.5, 0.2895]], "relaxed_in": "r²SCAN+rVV10", "starting_structure": "a calculated one from the Alexandria database"}, "ground_state": {"method": "r²SCAN+rVV10", "program": "dft", "energy_above_hull_meV_per_atom": 17, "magnetic_order": "antiferromagnetic", "kind_of_order_is_decided_in_this_method": false}, "notes_on_the_results": {"notes": ["Holes: 370 mₑ along b, 630 at 3° from a and 2500 at 3° from the normal to the ab plane, with a harmonic mean of 650. Their density-of-states mass, with all bands and valleys, is 25.7 mₑ. At the edge's own wavevector, the next band of its spin lies 1.12 eV lower. Among the states within 0.1 eV of the edge, that vertical distance is no smaller.", "The gap of these bands, 0.50 eV, is well under HSE06's, 1.92, so a light band's mass is probably too light.", "The conduction band may be cerium's 4f, which r²SCAN misplaces.", "The magnetic cell is twice as large as the crystal's primitive cell. That folds the bands, so the next band can be the same one, brought from another wavevector.", "The remaining notes are on the crystal's structure and ground state.", "The magnetic order is undecided, since the lowest states are too close to rank with confidence."]}, "run_times": {"this_property": ["r²SCAN+rVV10 single point with band energies, 6 runs (16 atoms, 192 k-points, spin-polarised): from 6.5 min to 12 min (both of those: bands at 320 k-points) on 16 vCPUs, summing to 49 min.", "BoltzTraP2, band interpolation and Boltzmann transport (16 atoms, 4 bands, 722 irreducible k-points): 18 s on 4 vCPUs (AMD EPYC).", "Together these used 13 vCPU-hours."]}}